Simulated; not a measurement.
{"formula": "HfZr2Ni3PdAs4", "space_group": "Pm", "property": "band gap", "method": {"name": "HSE06, without phonons or spin–orbit coupling, but for the values that name the coupling", "program": "dft", "known_error": "In our tests HSE06 closed several narrow gaps, of up to 0.3 eV, and an optical one of 0.75 eV. A zero can also be false where the real crystal has a lower symmetry."}, "values": {"band_gap_eV": 0.0, "band_gap_with_spin_orbit_eV": 0.0}, "structure": {"cell": {"a": 6.548, "b": 3.824, "c": 7.317, "beta": 90.16}, "sites": [["Hf", "1a", 0, 0, 0], ["Zr", "1b", 0.058, 0.5, 0.3817], ["Zr", "1b", 0.5456, 0.5, 0.5102], ["Ni", "1a", 0.3632, 0, 0.2522], ["Ni", "1a", 0.9046, 0, 0.6353], ["Ni", "1b", 0.1498, 0.5, 0.7536], ["Pd", "1b", 0.6691, 0.5, 0.1205], ["As", "1a", 0.2704, 0, 0.5904], ["As", "1a", 0.7648, 0, 0.3272], ["As", "1b", 0.2853, 0.5, 0.0624], ["As", "1b", 0.7787, 0.5, 0.7989]], "relaxed_in": "r²SCAN", "starting_structure": "a calculated one from the Open Quantum Materials Database"}, "ground_state": {"method": "r²SCAN", "program": "dft", "energy_above_hull_meV_per_atom": 38, "band_gap_eV": 0.0, "band_gap_with_spin_orbit_eV": 0.0, "magnetic_order": "none"}, "notes_on_the_results": {"notes": ["The valence and conduction bands overlap, by at least 0.47 eV.", "When HSE06 is made self-consistent with spin–orbit coupling, any gap is still under 0.05 eV."]}, "run_times": {"this_property": ["HSE06 single point with band energies (11 atoms, 105 k-points, bands at 16 k-points): 49 s on 16 vCPUs (AMD EPYC).", "HSE06+SOC single point with band energies (11 atoms, 105 k-points, bands at 4 k-points): 4.9 min on 32 vCPUs (AMD EPYC).", "Together these used 2.8 vCPU-hours."]}}